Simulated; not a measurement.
{"formula": "CaPtCuGe2", "space_group": "I-4m2", "property": "relaxed structure and formation energy", "method": {"name": "r²SCAN", "program": "our DFT code", "known_error": "On alloys and other crystals with few anions or none in our tests, it missed measured formation enthalpies by 0.05 eV per atom and volumes by 1.5% on average. Its competing phases and elements may have used any of our builds. Put on one zero, their energies agreed within 0.13 meV per atom in nine of ten, but about one magnetic run in fifty ended in another state."}, "notes": ["A learned potential took the relaxation's first steps, and DFT finished it. No distortion of lower symmetry was looked for, except any that an order of spins or orbitals brings, so the crystal may be unstable against one.", "The values with spin–orbit coupling rest on a further run, with no atom moved. All the others leave it out. In our tests on six compounds, our DFT code and VASP differed by 0.01 eV per atom on average in the coupling's effect on the formation energy.", "The hull is built from a list of measured and predicted phases of these elements, in the same method. Most of those were relaxed by a learned potential and then loosely by DFT, which in a few left the potential's cell as it was.", "In our tests the cohesive energies of 22 transition metals missed by 0.4 eV per atom on average, and a compound carries its elements' errors in proportion.", "The states at the Fermi level are averaged over about 0.1 eV.", "The formation energy is relative to fcc Ca, fcc Pt, fcc Cu and diamond Ge.", "Our list of phases has no other structure of this formula, so none was compared."], "values": {"formation_energy_eV_per_atom": -0.604, "energy_above_hull_meV_per_atom": 27, "cohesive_energy_eV_per_atom": 4.49, "band_gap_eV": 0.0, "states_at_fermi_level_per_eV_per_atom": 0.42, "unenhanced_sommerfeld_coefficient_mJ_per_K2_per_mol_of_atoms": 0.99, "density_g_per_cm3": 8.13, "volume_Å3_per_atom": 18.13, "magnetic_order": "none", "formation_energy_with_spin_orbit_eV_per_atom": -0.593, "band_gap_with_spin_orbit_eV": 0.0, "states_at_fermi_level_with_spin_orbit_per_eV_per_atom": 0.43, "dimensions_of_bonding": 3, "is_polar": false, "nearest_neighbours_Å": {"Cu–Ge": 2.47, "Pt–Ge": 2.47, "Ca–Ge": 3.24}, "neighbours": {"Ca": "8 Ge at 3.24 Å, 4 Pt at 3.31 Å and 4 Cu at 3.31 Å [2 more Ge at 3.84 Å]", "Pt": "4 Ge at 2.47 Å, 4 Cu at 2.98 Å and 4 Ca at 3.31 Å", "Cu": "4 Ge at 2.47 Å, 4 Pt at 2.98 Å and 4 Ca at 3.31 Å", "Ge": "2 Pt at 2.47 Å, 2 Cu at 2.47 Å, 1 Ge at 2.51 Å and 4 Ca at 3.24 Å [1 more Ca at 3.84 Å]"}, "lowest_mixture_of_other_formulas": [{"formula": "CaCu2Ge2", "space_group": "I4/mmm", "share_of_atoms": 0.5, "formation_energy_eV_per_atom": -0.414, "structure_is_from": "the Materials Project"}, {"formula": "CaPt2Ge2", "space_group": "P2_1/c", "share_of_atoms": 0.5, "formation_energy_eV_per_atom": -0.848, "structure_is_from": "OQMD"}], "energy_above_that_mixture_meV_per_atom": 27}, "structure": {"cell": {"a": 4.22, "c": 10.183}, "sites": [["Ca", "2a", 0, 0, 0], ["Pt", "2c", 0, 0.5, 0.25], ["Cu", "2d", 0, 0.5, 0.75], ["Ge", "4e", 0, 0, 0.3769]], "relaxed_in": "r²SCAN", "before_relaxation": {"source": "a calculated one from the Alexandria database", "space_group": "I-4m2", "cell": {"a": 4.268, "c": 10.268}, "sites": [["Ca", "2a", 0, 0, 0], ["Pt", "2c", 0, 0.5, 0.25], ["Cu", "2d", 0, 0.5, 0.75], ["Ge", "4e", 0, 0, 0.3767]]}}, "notes_on_the_results": {"notes": ["No lower state came from starting with parallel or opposed spins."]}, "run_times": {"relaxation_and_ground_state": ["The learned potential PET-MAD, first guess at the structure, which DFT may not use (5 atoms): 11 s on 4 vCPUs (AMD EPYC).", "Our DFT code, r²SCAN single point, 10 runs: from 8 s (5 atoms, 400 k-points, light settings) to 28 s (10 atoms, 200 k-points, spin-polarised, light settings) on 4 vCPUs (AMD EPYC), summing to 2.2 min.", "Our DFT code, r²SCAN single point (10 atoms, 288 k-points, spin-polarised, light settings): 18 s on 16 vCPUs (AMD EPYC).", "Our DFT code, r²SCAN relaxation, 2 runs (5 atoms): 16 s (400 k-points, 5 steps) and 28 s (972 k-points, 6 steps) on 4 vCPUs (AMD EPYC).", "Our DFT code, r²SCAN single point with band energies (5 atoms, 512 k-points, bands at 210 k-points): 24 s on 4 vCPUs (AMD EPYC).", "Our DFT code, r²SCAN single point with density of states (5 atoms, 243 k-points, 1,944-point k-mesh for the density of states): 21 s on 4 vCPUs (AMD EPYC).", "Our DFT code, r²SCAN+SOC single point with density of states (5 atoms, 243 k-points, 1,944-point k-mesh for the density of states): 10 s on 16 vCPUs (AMD EPYC).", "Together these used 23 vCPU-minutes."]}}